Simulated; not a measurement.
{"formula": "Ba2V5O9", "space_group": "P4/mmm", "property": "magnetic moments under pressure", "method": {"name": "r²SCAN+U (U = 1 eV on V), from cells of slightly less and more volume with the shape and atoms relaxed, at 0 K", "program": "dft", "known_error": "In our tests of r²SCAN on three strongly magnetic metals, the net moment's fall with pressure was within 12% of the measured one in two of them, but three times too small in YFe₂, and in 29 crystals whose d ln m/d ln V was 1 or more, another meta-GGA found no magnetic order in half, and typically differed by a factor of two in the rest."}, "notes": ["The remaining notes are on the crystal's structure and ground state.", "r²SCAN+U can choose the wrong magnetic order, or give one to a crystal that really has none."], "caution": "The crystal's structure or ground state is in some doubt; see the notes after the results.", "structure": {"cell": {"a": 3.993, "c": 11.933}, "sites": [["Ba", "2g", 0, 0, 0.1613], ["V", "1c", 0.5, 0.5, 0], ["V", "2e", 0, 0.5, 0.5], ["V", "2h", 0.5, 0.5, 0.3247], ["O", "1b", 0, 0, 0.5], ["O", "2f", 0, 0.5, 0], ["O", "2h", 0.5, 0.5, 0.158], ["O", "4i", 0, 0.5, 0.3369]], "relaxed_in": "r²SCAN+U (U = 1 eV on V)", "starting_structure": "a guess, made by putting other elements into another crystal's structure, and relaxing or resizing it with learned potentials"}, "values": {"log_moment_slope_with_log_volume": 0.78, "hydrostatic_bulk_modulus_GPa": 162}, "ground_state": {"method": "r²SCAN+U", "program": "dft", "energy_above_hull_meV_per_atom": 106, "magnetic_order": "antiferromagnetic", "kind_of_order_is_decided_in_this_method": false}, "notes_on_the_results": {"notes": ["With 2% less and more volume (steps of 0.02 in ln V), and the shape and atoms relaxed, in the same magnetic order, the pressure changes by +3.37 and −3.13 GPa, which is a bulk modulus of 162 GPa. Each 1% of volume changes a by 0.31% and c by 0.38%.", "The integral of the spin density's size, which is 0.54 μB per atom, changes by −1.61% when squeezed and by +1.53% when stretched, so d ln m/d ln V is 0.78.", "The remaining notes are on the crystal's structure and ground state.", "The lowest calculated mixture of competing phases rests on the fitted energy of V, with which that metal's compounds are usually off by 0.1 eV for each of its atoms, and seldom by over 0.3. Alloys and other metal-rich compounds of V are left out in r²SCAN+U, and one of them might lower the mixture.", "The magnetic order is undecided, since the states that were compared may fill their orbitals differently.", "The V ions lie on a symmetry axis and, by a rough count from the net moment, may have their d level partly filled, and no run started from a Jahn–Teller distortion that alternates from ion to ion. So r²SCAN+U could have missed a gap that needs such a distortion, or an order of the orbitals or charges.", "In its magnetic order, a distortion shifts atoms by up to 0.02 Å, which is averaged out in the structure that is given.", "The crystal comes out as a metal with its U, which suits insulators: a U favours moments, and an order of charges or orbitals that would open a gap can be missed."]}, "run_times": {"this_property": ["r²SCAN+U relaxation in a fixed cell, 5 runs (32 atoms, 324 k-points, spin-polarised): from 1.8 min (1 step) to 4.5 min (5 steps) on 16 vCPUs (AMD EPYC), summing to 18 min."]}}